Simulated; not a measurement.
{"material": "Ni₂In on InGaAs₂(001)", "family": "metallic compounds on III–V and II–VI semiconductors", "design": {"semiconductor": "InGaAs2", "face": "(001)", "contact": "Ni2In"}, "name": "Ni₂In on InGaAs₂(001)", "semiconductor": "InGaAs2", "semiconductor_face": "(001)", "contact": "Ni2In", "contact_structure": "relaxed from COD 7063465", "contact_space_group": "P6_3/mmc", "spin": "none, so any magnetic order is left out", "terminating_element": null, "segregated_element": null, "method": "Periodic cells of alternating semiconductor and contact, each with two interfaces and its own orientation of the contact, which takes the strain. The learned potential PET-MAD chose each cell's endings and arrangement. Our DFT code then relaxed all but the semiconductor's middle in r²SCAN (PAW, 480 eV). A barrier joins r²SCAN's Fermi level to the bulk's HSE06 band edges through the electrostatic potential in that middle, with spin–orbit coupling in the valence edge. It and the interface energy are means of the cell's two interfaces. The interface energy is against the bulk semiconductor and the strained contact, whose strain energy is the learned potential's, at the chemical potentials given, which are in the middle of any range that is left free, and against the pure element for any added atoms. That with no reservoir has each cell at the potentials that favour it least, of those that the two crystals allow with the difference between the two mixed elements held as given. A relaxation has settled once its forces are under 0.12 eV/Å and the next step promises under 0.03 eV, or once they are under 0.35 eV/Å and two steps have gained under 0.03 eV.", "check_against_measurements": {"summary": "This method failed its comparison with measurements on such contacts. Against 47 published barriers of cleanly laid contacts on III–V crystals, nearly all pure metals and two on an antimony-covered face, it was 0.30 eV off (root mean square), and 0.19 eV too low on average. The difference between two contacts on one crystal was 0.22 eV off, which is worse than the 0.17 eV of predicting none, though the difference between two semiconductors under one metal did beat that. These compounds, the ordered alloys and interface energies are unchecked. So these values are this method's, and aren't known to be a real contact's.", "properties": {}}, "notes": ["arsenic's chemical potential is against its layers as r²SCAN relaxed them, which lie much further apart than in grey arsenic", "every interface is clean and at 0 K; the search lets the outer 3 to 4 Å of each crystal mix, which for a reactive metal can take up most or all of the contact, as that may be only 11 Å thick", "the search is short and can miss the lowest arrangement, and the barriers have no image lowering or band bending", "the k-mesh is shifted to leave out the zone's centre, so states at a band's very edge aren't sampled; a negative barrier means that the Fermi level lies in the band, and its size is rough", "VASP supplied the band edges' small steps from the k-mesh to the true extrema, and the spin–orbit shift", "the two mixed elements' chemical potentials differ as the energies of formation of InAs and GaAs do, or as nearly as the contact allows", "InGaAs₂ is an ordered crystal, which stands for the alloy with equal parts"], "caution": "Some of these results are doubtful; see the notes after them.", "electron_barrier_eV": -0.02, "hole_barrier_eV": 0.54, "hse06_band_gap_eV": 0.52, "interface_energy_J_per_m2": 0.58, "interface_energy_with_no_reservoir_J_per_m2": 0.59, "values_are": "means over the cells", "cells_without_a_result": 0, "barrier_standard_error_eV": 0.11, "barrier_standard_error_is": "from the difference between a cell's two interfaces", "chemical_potentials_against_the_elements_eV": {"In": -0.02, "Ga": -0.14, "As": -0.71, "Ni": -0.01}, "cells": [{"contact_face": "(10-11)", "contact_strains_percent": [-2.1, -2.6], "area_angstrom2": 103.5, "formula": "As42Ga24In63Ni69", "electron_barrier_eV": -0.06, "hole_barrier_eV": 0.58, "interface_energy_J_per_m2": 0.51, "depth_of_the_deepest_atom_whose_bonding_differs_from_the_bulks_angstrom": 4.4, "k_mesh": [4, 2, 1], "largest_force_eV_per_angstrom": 0.064, "relaxation_settled": true, "thickest_mixed_layer_angstrom": 2.1, "contact_atoms": 107, "contact_atoms_over_3.6_angstrom_from_the_semiconductors": 70, "structure_from_the_learned_potential": {"lattice_angstrom": [[8.308, 0.0, 0.0], [0.0, 12.462, 0.0], [-0.564, -4.422, 37.091]], "species": ["Ni", "Ni", "Ni", "In", "Ni", "In", "In", "In", "In", "In", "In", "In", "Ni", "Ni", "Ni", "Ni", "Ni", "Ni", "Ni", "Ni", "Ni", "Ni", "Ni", "Ni", "In", "Ni", "Ni", "In", "In", "In", "Ni", "In", "Ni", "In", "In", "In", "Ni", "In", "In", "In", "In", "In", "In", "In", "As", "As", "As", "As", "As", "As", "Ga", "Ga", "Ga", "Ga", "Ga", "Ga", "As", "As", "As", "As", "As", "As", "In", "In", "In", "In", "In", "In", "As", "As", "As", "As", "As", "As", "Ga", "Ga", "Ga", "Ga", "Ga", "Ga", "As", "As", "As", "As", "As", "As", "In", "In", "In", "In", "In", "In", "As", "As", "As", "As", "As", "As", "Ga", "Ga", "Ga", "Ga", "Ga", "Ga", "As", "As", "As", "As", "As", "As", "In", "In", "In", "In", "In", "In", "As", "As", "As", "As", "As", "As", "Ga", "Ni", "Ga", "Ni", "Ga", "Ni", "In", "In", "Ni", "In", "In", "Ga", "Ga", "Ga", "Ni", "Ni", "In", "In", "Ni", "Ni", "Ni", "Ni", "Ni", "Ni", "Ni", "Ni", "Ni", "Ni", "In", "In", "In", "In", "In", "In", "In", "In", "Ni", "Ni", "Ni", "Ni", "Ni", "Ni", "Ni", "Ni", "Ni", "Ni", "Ni", "Ni", "Ni", "Ni", "Ni", "Ni", "In", "In", "In", "In", "Ni", "Ni", "Ni", "Ni", "In", "In", "In", "In", "Ni", "Ni", "Ni", "Ni", "Ni", "Ni", "Ni", "Ni", "Ni", "Ni", "Ni", "Ni"], "cartesian_positions_angstrom": [[6.561, 8.705, -15.831], [0.428, 2.464, -15.856], [4.589, 2.466, -15.819], [6.689, 0.605, -16.223], [2.54, 8.687, -15.851], [6.58, 4.445, -15.478], [2.529, 4.277, -16.02], [4.47, 6.816, -15.982], [2.593, 0.458, -15.566], [4.669, 10.605, -15.664], [0.262, 6.984, -15.565], [0.557, 10.482, -15.592], [0.619, 4.583, -14.473], [6.809, 11.292, -14.403], [4.321, 4.66, -14.33], [2.409, 2.565, -14.138], [6.648, 2.182, -14.257], [4.774, 0.45, -14.185], [2.462, 6.502, -14.274], [0.371, 0.565, -14.171], [6.343, 6.641, -14.135], [2.711, 10.558, -14.062], [4.303, 8.501, -14.042], [1.251, 8.647, -13.701], [6.805, 9.019, -13.229], [0.542, 10.897, -12.824], [4.887, 10.794, -12.824], [0.277, 2.843, -12.729], [4.574, 2.703, -12.806], [2.642, 0.201, -12.543], [2.405, 4.541, -12.488], [0.268, 6.232, -12.602], [6.459, 4.553, -12.543], [4.39, 6.357, -12.46], [6.715, 0.217, -12.286], [3.18, 9.106, -11.844], [0.582, 0.928, -11.009], [0.443, 8.73, -11.035], [5.834, 10.57, -10.424], [2.382, 2.736, -10.454], [6.439, 2.585, -10.38], [2.236, 5.802, -10.227], [6.408, 5.649, -10.241], [1.748, 11.307, -10.043], [0.196, 1.987, -8.801], [7.962, 10.301, -8.695], [4.322, 2.178, -8.744], [0.117, 6.185, -8.641], [4.304, 6.274, -8.672], [3.905, 10.505, -8.637], [-0.062, -0.004, -7.284], [8.453, 4.11, -7.293], [8.229, 8.267, -7.262], [4.134, 12.563, -7.305], [4.289, 4.186, -7.283], [4.075, 8.364, -7.31], [6.191, 0.014, -5.929], [6.355, 4.138, -5.93], [6.152, 8.312, -5.928], [2.045, 12.473, -5.946], [2.198, 4.143, -5.926], [2.017, 8.308, -5.936], [6.231, 10.385, -4.323], [6.231, 2.077, -4.323], [6.231, 6.231, -4.323], [2.077, 10.385, -4.323], [2.077, 2.077, -4.323], [2.077, 6.231, -4.323], [0.0, 10.385, -2.726], [8.308, 2.077, -2.726], [8.308, 6.231, -2.726], [4.154, 10.385, -2.726], [4.154, 2.077, -2.726], [4.154, 6.231, -2.726], [0.0, 0.0, -1.363], [8.308, 4.154, -1.363], [8.308, 8.308, -1.363], [4.154, 12.462, -1.363], [4.154, 4.154, -1.363], [4.154, 8.308, -1.363], [6.231, 0.0, 0.0], [6.231, 4.154, 0.0], [6.231, 8.308, 0.0], [2.077, 12.462, 0.0], [2.077, 4.154, 0.0], [2.077, 8.308, 0.0], [6.231, 10.385, 1.597], [6.231, 2.077, 1.597], [6.231, 6.231, 1.597], [2.077, 10.385, 1.597], [2.077, 2.077, 1.597], [2.077, 6.231, 1.597], [0.0, 10.385, 3.195], [8.308, 2.077, 3.195], [8.308, 6.231, 3.195], [4.154, 10.385, 3.195], [4.154, 2.077, 3.195], [4.154, 6.231, 3.195], [0.0, 0.0, 4.557], [8.308, 4.154, 4.557], [8.308, 8.308, 4.557], [4.154, 12.462, 4.557], [4.154, 4.154, 4.557], [4.154, 8.308, 4.557], [6.247, -0.045, 5.915], [6.261, 4.116, 5.998], [6.213, 8.265, 5.911], [2.074, 12.538, 5.934], [2.069, 4.199, 5.953], [2.068, 8.314, 5.919], [1.804, 10.418, 7.448], [6.16, 10.339, 7.489], [2.005, 6.276, 7.561], [6.214, 6.229, 7.566], [2.133, 2.166, 7.584], [6.376, 1.975, 7.556], [8.261, 6.881, 9.097], [4.097, 6.148, 9.133], [3.908, 10.472, 9.171], [4.272, 1.819, 9.14], [8.448, 1.582, 9.187], [8.202, 9.512, 9.405], [1.341, 11.907, 9.988], [6.039, 10.148, 10.051], [3.987, 8.266, 10.444], [5.315, 2.072, 11.24], [4.117, 4.085, 10.58], [3.804, 12.396, 10.576], [6.599, 12.308, 11.332], [0.031, 5.774, 11.488], [0.027, 10.357, 11.578], [-0.203, 2.57, 11.651], [6.432, 8.384, 11.817], [4.258, 10.519, 12.035], [1.716, 8.76, 12.154], [3.078, 1.999, 11.879], [6.056, 4.185, 12.186], [2.074, 4.137, 12.204], [1.895, 12.055, 12.665], [4.089, 5.817, 12.643], [3.901, 8.363, 12.935], [6.198, 2.114, 13.515], [4.609, 12.685, 13.0], [1.709, 6.515, 13.275], [6.566, 6.324, 13.317], [7.89, 12.747, 13.529], [6.192, 10.662, 13.462], [-0.147, 4.294, 13.596], [1.478, 2.113, 13.613], [-0.076, 8.239, 13.574], [5.922, 4.438, 14.916], [2.076, 4.462, 14.844], [0.105, 10.529, 14.715], [5.926, 8.338, 14.858], [3.959, 10.876, 14.974], [2.065, 8.238, 15.167], [3.849, 1.96, 14.695], [-0.3, 2.062, 15.452], [6.011, 12.608, 15.135], [-0.044, 6.338, 15.108], [1.836, 12.616, 15.217], [4.028, 6.423, 15.194], [5.615, 2.293, 16.396], [2.08, 2.339, 16.489], [-0.263, 8.473, 16.363], [4.109, 8.661, 16.578], [-0.047, 4.396, 16.552], [3.944, 4.257, 16.656], [1.95, 10.487, 16.683], [6.178, 10.455, 16.475], [6.21, 6.442, 16.548], [1.975, 6.186, 16.703], [-0.189, 12.203, 16.541], [3.896, 12.802, 16.724], [-0.11, 6.562, 18.116], [4.123, 6.556, 18.043], [1.776, 0.322, 18.097], [6.146, 0.373, 17.974], [1.955, 8.351, 18.038], [6.124, 8.474, 18.136], [3.952, 2.276, 18.275], [-0.18, 2.227, 18.144], [6.141, 4.124, 18.086], [1.918, 4.118, 18.324], [-0.18, 10.264, 18.29], [4.094, 10.498, 18.243], [-0.217, 4.268, 19.672], [4.11, 4.432, 19.583], [1.973, 10.211, 19.639], [6.113, 10.874, 19.721], [2.027, 6.4, 19.735], [6.185, 6.26, 19.762], [4.13, 12.663, 19.672], [-0.309, 12.761, 19.858], [0.154, 8.308, 19.904], [3.832, 8.42, 19.732], [1.614, 2.159, 19.893], [6.117, 2.211, 19.802]]}, "structure_relaxed_in_r2scan": {"lattice_angstrom": [[8.308, 0.0, 0.0], [0.0, 12.462, 0.0], [-0.567, -4.448, 37.085]], "species": ["Ni", "Ni", "Ni", "In", "Ni", "In", "In", "In", "In", "In", "In", "In", "Ni", "Ni", "Ni", "Ni", "Ni", "Ni", "Ni", "Ni", "Ni", "Ni", "Ni", "Ni", "In", "Ni", "Ni", "In", "In", "In", "Ni", "In", "Ni", "In", "In", "In", "Ni", "In", "In", "In", "In", "In", "In", "In", "As", "As", "As", "As", "As", "As", "Ga", "Ga", "Ga", "Ga", "Ga", "Ga", "As", "As", "As", "As", "As", "As", "In", "In", "In", "In", "In", "In", "As", "As", "As", "As", "As", "As", "Ga", "Ga", "Ga", "Ga", "Ga", "Ga", "As", "As", "As", "As", "As", "As", "In", "In", "In", "In", "In", "In", "As", "As", "As", "As", "As", "As", "Ga", "Ga", "Ga", "Ga", "Ga", "Ga", "As", "As", "As", "As", "As", "As", "In", "In", "In", "In", "In", "In", "As", "As", "As", "As", "As", "As", "Ga", "Ni", "Ga", "Ni", "Ga", "Ni", "In", "In", "Ni", "In", "In", "Ga", "Ga", "Ga", "Ni", "Ni", "In", "In", "Ni", "Ni", "Ni", "Ni", "Ni", "Ni", "Ni", "Ni", "Ni", "Ni", "In", "In", "In", "In", "In", "In", "In", "In", "Ni", "Ni", "Ni", "Ni", "Ni", "Ni", "Ni", "Ni", "Ni", "Ni", "Ni", "Ni", "Ni", "Ni", "Ni", "Ni", "In", "In", "In", "In", "Ni", "Ni", "Ni", "Ni", "In", "In", "In", "In", "Ni", "Ni", "Ni", "Ni", "Ni", "Ni", "Ni", "Ni", "Ni", "Ni", "Ni", "Ni"], "cartesian_positions_angstrom": [[6.584, 8.729, -15.802], [0.422, 2.481, -15.885], [4.582, 2.49, -15.847], [6.694, 0.629, -16.151], [2.541, 8.679, -15.827], [6.569, 4.472, -15.588], [2.49, 4.342, -15.993], [4.48, 6.81, -16.006], [2.572, 0.456, -15.581], [4.669, 10.618, -15.669], [0.28, 6.958, -15.6], [0.575, 10.506, -15.595], [0.537, 4.547, -14.473], [6.814, 11.251, -14.415], [4.356, 4.623, -14.371], [2.409, 2.578, -14.186], [6.649, 2.303, -14.244], [4.776, 0.473, -14.215], [2.478, 6.508, -14.29], [0.347, 0.577, -14.18], [6.37, 6.626, -14.164], [2.714, 10.533, -14.074], [4.388, 8.485, -14.087], [1.192, 8.638, -13.72], [6.806, 9.021, -13.192], [0.563, 10.903, -12.788], [4.872, 10.799, -12.834], [0.313, 2.822, -12.709], [4.55, 2.694, -12.794], [2.64, 0.206, -12.571], [2.417, 4.533, -12.486], [0.285, 6.22, -12.622], [6.476, 4.525, -12.553], [4.41, 6.33, -12.499], [6.697, 0.234, -12.323], [3.165, 9.041, -11.925], [0.574, 0.904, -11.005], [0.441, 8.693, -11.03], [5.833, 10.572, -10.438], [2.397, 2.742, -10.47], [6.44, 2.57, -10.384], [2.24, 5.9, -10.264], [6.422, 5.666, -10.256], [1.725, 11.238, -10.086], [0.206, 1.997, -8.8], [7.938, 10.322, -8.648], [4.312, 2.156, -8.727], [0.122, 6.178, -8.618], [4.307, 6.259, -8.659], [3.892, 10.486, -8.647], [-0.065, 0.007, -7.294], [8.448, 4.103, -7.291], [8.221, 8.266, -7.258], [4.126, 12.547, -7.306], [4.283, 4.178, -7.28], [4.077, 8.347, -7.32], [6.186, 0.016, -5.917], [6.35, 4.134, -5.919], [6.147, 8.309, -5.916], [2.039, 12.474, -5.938], [2.192, 4.142, -5.913], [2.018, 8.307, -5.93], [6.231, 10.385, -4.323], [6.231, 2.077, -4.323], [6.231, 6.231, -4.323], [2.077, 10.385, -4.323], [2.077, 2.077, -4.323], [2.077, 6.231, -4.323], [0.0, 10.385, -2.726], [8.308, 2.077, -2.726], [8.308, 6.231, -2.726], [4.154, 10.385, -2.726], [4.154, 2.077, -2.726], [4.154, 6.231, -2.726], [0.0, 0.0, -1.363], [8.308, 4.154, -1.363], [8.308, 8.308, -1.363], [4.154, 12.462, -1.363], [4.154, 4.154, -1.363], [4.154, 8.308, -1.363], [6.231, 0.0, 0.0], [6.231, 4.154, 0.0], [6.231, 8.308, 0.0], [2.077, 12.462, 0.0], [2.077, 4.154, 0.0], [2.077, 8.308, 0.0], [6.231, 10.385, 1.597], [6.231, 2.077, 1.597], [6.231, 6.231, 1.597], [2.077, 10.385, 1.597], [2.077, 2.077, 1.597], [2.077, 6.231, 1.597], [0.0, 10.385, 3.195], [8.308, 2.077, 3.195], [8.308, 6.231, 3.195], [4.154, 10.385, 3.195], [4.154, 2.077, 3.195], [4.154, 6.231, 3.195], [0.0, 0.0, 4.557], [8.308, 4.154, 4.557], [8.308, 8.308, 4.557], [4.154, 12.462, 4.557], [4.154, 4.154, 4.557], [4.154, 8.308, 4.557], [6.245, -0.034, 5.913], [6.251, 4.113, 5.983], [6.208, 8.273, 5.906], [2.081, 12.553, 5.918], [2.07, 4.207, 5.938], [2.07, 8.333, 5.908], [1.792, 10.438, 7.458], [6.187, 10.346, 7.51], [2.007, 6.284, 7.556], [6.209, 6.225, 7.567], [2.128, 2.18, 7.592], [6.359, 1.984, 7.584], [8.258, 6.809, 9.096], [4.091, 6.144, 9.134], [3.906, 10.432, 9.151], [4.25, 1.76, 9.157], [8.442, 1.63, 9.197], [8.218, 9.506, 9.39], [1.28, 11.894, 9.94], [6.036, 10.16, 10.063], [3.975, 8.281, 10.442], [5.336, 2.089, 11.214], [4.105, 4.091, 10.601], [3.81, 12.339, 10.544], [6.588, 12.297, 11.377], [0.035, 5.763, 11.492], [0.025, 10.349, 11.572], [-0.185, 2.574, 11.683], [6.438, 8.388, 11.822], [4.3, 10.513, 12.052], [1.72, 8.743, 12.118], [3.128, 1.997, 11.932], [6.069, 4.188, 12.172], [2.089, 4.145, 12.187], [1.886, 12.037, 12.625], [4.112, 5.832, 12.651], [3.892, 8.368, 12.971], [6.16, 2.123, 13.509], [4.561, 12.696, 13.014], [1.736, 6.522, 13.259], [6.58, 6.322, 13.319], [7.914, 12.766, 13.54], [6.173, 10.681, 13.534], [-0.14, 4.322, 13.629], [1.507, 2.112, 13.606], [-0.059, 8.271, 13.568], [5.916, 4.441, 14.918], [2.089, 4.468, 14.848], [0.096, 10.554, 14.745], [5.954, 8.344, 14.857], [3.949, 10.852, 14.964], [2.069, 8.26, 15.146], [3.85, 1.967, 14.759], [-0.293, 2.1, 15.395], [6.008, 12.624, 15.132], [-0.039, 6.355, 15.084], [1.851, 12.59, 15.187], [4.03, 6.428, 15.184], [5.669, 2.294, 16.408], [2.036, 2.332, 16.5], [-0.242, 8.461, 16.36], [4.13, 8.61, 16.565], [-0.045, 4.416, 16.546], [3.948, 4.267, 16.643], [1.953, 10.476, 16.666], [6.167, 10.479, 16.469], [6.21, 6.45, 16.557], [1.985, 6.218, 16.7], [-0.188, 12.284, 16.562], [3.895, 12.75, 16.736], [-0.096, 6.562, 18.117], [4.126, 6.55, 18.068], [1.794, 0.295, 18.104], [6.113, 0.365, 18.002], [1.969, 8.367, 18.079], [6.127, 8.475, 18.171], [3.952, 2.272, 18.226], [-0.188, 2.228, 18.09], [6.144, 4.15, 18.088], [1.925, 4.134, 18.305], [-0.162, 10.267, 18.247], [4.069, 10.456, 18.222], [-0.213, 4.264, 19.664], [4.115, 4.413, 19.586], [1.962, 10.248, 19.66], [6.106, 10.798, 19.661], [2.03, 6.374, 19.746], [6.201, 6.276, 19.772], [4.068, 12.629, 19.652], [-0.298, 12.716, 19.8], [0.12, 8.318, 19.893], [3.858, 8.412, 19.773], [1.628, 2.165, 19.847], [6.122, 2.228, 19.787]]}}, {"contact_face": "(10-11)", "contact_strains_percent": [3.2, 2.7], "area_angstrom2": 86.3, "formula": "As34Ga18In50Ni57", "electron_barrier_eV": 0.01, "hole_barrier_eV": 0.51, "interface_energy_J_per_m2": 0.65, "rough_electron_barriers_at_the_semiconductors_upper_and_lower_faces_from_the_field_in_its_middle_eV": [0.24, -0.21], "depth_of_the_deepest_atom_whose_bonding_differs_from_the_bulks_angstrom": 4.6, "k_mesh": [4, 4, 1], "largest_force_eV_per_angstrom": 0.038, "relaxation_settled": true, "thickest_mixed_layer_angstrom": 0.7, "contact_atoms": 87, "contact_atoms_over_3.6_angstrom_from_the_semiconductors": 59, "structure_from_the_learned_potential": {"lattice_angstrom": [[4.154, 8.308, 0.0], [-8.308, 4.154, 0.0], [-1.188, -1.822, 35.168]], "species": ["Ni", "Ni", "Ni", "Ni", "Ni", "Ni", "Ni", "Ni", "Ni", "In", "In", "Ni", "Ni", "Ni", "In", "In", "In", "In", "Ni", "Ni", "Ni", "In", "Ni", "Ni", "In", "In", "In", "As", "In", "As", "As", "As", "As", "Ga", "Ga", "Ga", "Ga", "Ga", "As", "As", "As", "As", "As", "In", "In", "In", "In", "In", "As", "As", "As", "As", "As", "Ga", "Ga", "Ga", "Ga", "Ga", "As", "As", "As", "As", "As", "In", "In", "In", "In", "In", "As", "As", "As", "As", "As", "Ga", "Ga", "Ga", "Ga", "Ga", "As", "As", "As", "As", "As", "In", "In", "In", "In", "In", "As", "As", "As", "As", "Ga", "In", "Ga", "Ni", "Ga", "In", "Ni", "Ni", "In", "Ni", "In", "In", "In", "Ni", "Ni", "Ni", "Ni", "Ni", "Ni", "Ni", "Ni", "Ni", "In", "In", "In", "Ni", "Ni", "In", "Ni", "In", "In", "Ni", "Ni", "Ni", "Ni", "Ni", "Ni", "Ni", "Ni", "Ni", "In", "In", "In", "Ni", "Ni", "Ni", "In", "In", "In", "Ni", "Ni", "Ni", "Ni", "Ni", "Ni", "Ni", "Ni", "Ni", "In", "In", "In", "Ni", "Ni", "Ni", "In", "In", "In"], "cartesian_positions_angstrom": [[-0.038, 8.354, -13.915], [-2.492, 2.369, -13.582], [-5.565, 4.321, -13.523], [3.119, 6.499, -13.855], [-2.588, 9.674, -13.799], [-0.943, 5.545, -13.742], [1.518, 4.309, -13.902], [-4.152, 6.624, -13.808], [0.122, 1.276, -13.514], [-3.126, 4.646, -12.611], [-3.49, 11.537, -12.23], [-2.07, 7.534, -12.546], [-6.192, 6.469, -12.369], [2.317, 8.751, -12.216], [0.988, 6.514, -12.446], [-0.388, 3.467, -12.155], [-4.568, 8.645, -12.266], [-0.251, 9.848, -11.899], [-1.092, 5.818, -11.126], [-3.912, 6.428, -11.009], [0.175, 1.358, -10.936], [-5.674, 4.554, -10.63], [-1.99, 10.454, -10.054], [-2.141, 1.832, -10.116], [-6.394, 7.617, -9.988], [2.349, 7.536, -9.953], [-2.092, 7.938, -9.98], [0.09, 6.145, -9.02], [-2.344, 4.323, -9.608], [0.008, 10.355, -8.858], [-0.248, 1.956, -8.732], [-3.926, 10.438, -8.746], [-4.279, 6.31, -8.627], [-4.18, 4.092, -7.254], [-4.164, 8.45, -7.248], [0.044, -0.049, -7.248], [0.039, 4.146, -7.371], [-0.006, 8.265, -7.381], [-6.219, 4.16, -5.896], [2.059, 4.163, -5.934], [2.066, 8.283, -5.951], [-2.051, 4.159, -5.952], [-2.052, 8.31, -5.942], [-2.077, 10.385, -4.323], [-6.231, 6.231, -4.323], [2.077, 6.231, -4.323], [-2.077, 2.077, -4.323], [-2.077, 6.231, -4.323], [-4.154, 2.077, -2.726], [-4.154, 6.231, -2.726], [-4.154, 10.385, -2.726], [0.0, 2.077, -2.726], [0.0, 6.231, -2.726], [-4.154, 4.154, -1.363], [-4.154, 8.308, -1.363], [0.0, 0.0, -1.363], [0.0, 4.154, -1.363], [0.0, 8.308, -1.363], [-6.231, 4.154, 0.0], [2.077, 4.154, 0.0], [2.077, 8.308, 0.0], [-2.077, 4.154, 0.0], [-2.077, 8.308, 0.0], [-2.077, 10.385, 1.597], [-6.231, 6.231, 1.597], [2.077, 6.231, 1.597], [-2.077, 2.077, 1.597], [-2.077, 6.231, 1.597], [-4.154, 2.077, 3.195], [-4.154, 6.231, 3.195], [-4.154, 10.385, 3.195], [0.0, 2.077, 3.195], [0.0, 6.231, 3.195], [-4.154, 4.154, 4.557], [-4.154, 8.308, 4.557], [0.0, 0.0, 4.557], [0.0, 4.154, 4.557], [0.0, 8.308, 4.557], [-6.188, 4.181, 5.895], [2.073, 4.091, 5.898], [2.045, 8.306, 5.967], [-2.102, 4.309, 5.952], [-2.072, 8.282, 5.952], [-5.738, 6.205, 7.531], [-2.022, 10.421, 7.466], [-2.005, 2.21, 7.463], [1.959, 6.135, 7.533], [-2.363, 6.329, 7.74], [0.151, 1.383, 8.754], [-4.136, 10.007, 9.018], [-0.114, 5.09, 9.105], [-4.106, 2.264, 9.166], [0.399, 8.108, 9.377], [-4.152, 7.506, 9.967], [3.127, 7.933, 10.108], [-1.32, 6.659, 10.208], [0.987, 2.772, 10.557], [-1.673, 8.893, 11.371], [-4.186, 10.167, 11.378], [-0.366, 4.535, 11.357], [-1.922, 2.203, 11.572], [-4.448, 2.841, 11.419], [-3.061, 5.139, 11.569], [-6.818, 4.059, 11.717], [1.183, 6.689, 11.718], [-5.38, 6.114, 11.715], [-5.953, 8.419, 11.923], [3.12, 8.204, 12.577], [-1.189, 6.497, 12.848], [-3.653, 7.819, 12.775], [0.435, 2.227, 12.826], [0.429, 9.151, 13.038], [-2.279, 10.423, 13.261], [-1.777, 4.018, 13.491], [-4.71, 10.084, 13.986], [0.609, 4.624, 13.832], [-4.324, 3.295, 14.05], [-3.171, 5.824, 14.312], [-7.328, 4.333, 14.365], [-5.62, 6.648, 14.218], [1.055, 7.2, 14.314], [-1.473, 1.545, 14.518], [-1.634, 8.299, 14.61], [-0.988, 5.878, 15.32], [2.962, 7.679, 15.83], [-5.168, 4.798, 15.937], [1.989, 4.959, 15.915], [-2.257, 10.71, 15.738], [-2.363, 3.74, 15.827], [0.586, 2.581, 15.618], [-3.964, 8.019, 15.615], [0.498, 9.275, 15.649], [0.764, 7.087, 16.95], [-7.456, 4.59, 17.012], [-3.108, 5.991, 16.986], [-1.713, 1.605, 17.182], [-5.748, 7.025, 17.113], [-1.726, 8.63, 17.236], [-0.22, 4.331, 17.249], [-4.272, 9.898, 17.274], [-4.27, 2.735, 17.296], [0.365, 8.898, 18.621], [0.208, 2.323, 18.66], [-3.653, 7.877, 18.679], [2.928, 7.796, 18.489], [-5.253, 4.792, 18.546], [-1.165, 6.601, 18.687], [1.956, 4.99, 18.559], [-2.308, 10.798, 18.554], [-2.254, 3.726, 18.595], [-1.891, 1.606, 19.96], [-5.831, 6.989, 19.75], [-1.73, 8.869, 20.109], [-0.253, 4.495, 19.95], [-4.431, 9.957, 20.063], [-4.37, 2.873, 19.972], [1.132, 6.818, 20.148], [-7.477, 4.287, 20.048], [-3.215, 5.564, 20.022]]}, "structure_relaxed_in_r2scan": {"lattice_angstrom": [[4.154, 8.308, 0.0], [-8.308, 4.154, 0.0], [-1.174, -1.844, 35.116]], "species": ["Ni", "Ni", "Ni", "Ni", "Ni", "Ni", "Ni", "Ni", "Ni", "In", "In", "Ni", "Ni", "Ni", "In", "In", "In", "In", "Ni", "Ni", "Ni", "In", "Ni", "Ni", "In", "In", "In", "As", "In", "As", "As", "As", "As", "Ga", "Ga", "Ga", "Ga", "Ga", "As", "As", "As", "As", "As", "In", "In", "In", "In", "In", "As", "As", "As", "As", "As", "Ga", "Ga", "Ga", "Ga", "Ga", "As", "As", "As", "As", "As", "In", "In", "In", "In", "In", "As", "As", "As", "As", "As", "Ga", "Ga", "Ga", "Ga", "Ga", "As", "As", "As", "As", "As", "In", "In", "In", "In", "In", "As", "As", "As", "As", "Ga", "In", "Ga", "Ni", "Ga", "In", "Ni", "Ni", "In", "Ni", "In", "In", "In", "Ni", "Ni", "Ni", "Ni", "Ni", "Ni", "Ni", "Ni", "Ni", "In", "In", "In", "Ni", "Ni", "In", "Ni", "In", "In", "Ni", "Ni", "Ni", "Ni", "Ni", "Ni", "Ni", "Ni", "Ni", "In", "In", "In", "Ni", "Ni", "Ni", "In", "In", "In", "Ni", "Ni", "Ni", "Ni", "Ni", "Ni", "Ni", "Ni", "Ni", "In", "In", "In", "Ni", "Ni", "Ni", "In", "In", "In"], "cartesian_positions_angstrom": [[-0.028, 8.385, -13.921], [-2.488, 2.373, -13.605], [-5.507, 4.328, -13.591], [3.132, 6.532, -13.838], [-2.548, 9.696, -13.763], [-0.964, 5.564, -13.729], [1.499, 4.359, -13.9], [-4.115, 6.587, -13.788], [0.089, 1.282, -13.568], [-3.106, 4.623, -12.564], [-3.46, 11.576, -12.256], [-2.043, 7.579, -12.516], [-6.21, 6.47, -12.412], [2.321, 8.753, -12.222], [0.983, 6.542, -12.454], [-0.365, 3.469, -12.181], [-4.565, 8.65, -12.288], [-0.253, 9.851, -11.89], [-1.046, 5.802, -11.115], [-3.95, 6.454, -11.029], [0.155, 1.362, -10.954], [-5.66, 4.554, -10.689], [-1.985, 10.446, -10.025], [-2.179, 1.814, -10.094], [-6.393, 7.597, -10.01], [2.353, 7.519, -9.961], [-2.11, 7.912, -9.972], [0.103, 6.153, -8.995], [-2.393, 4.347, -9.631], [0.002, 10.33, -8.834], [-0.27, 1.956, -8.751], [-3.922, 10.426, -8.739], [-4.312, 6.315, -8.611], [-4.177, 4.086, -7.263], [-4.182, 8.458, -7.243], [0.048, -0.04, -7.252], [0.044, 4.145, -7.389], [-0.02, 8.244, -7.374], [-6.216, 4.161, -5.898], [2.048, 4.16, -5.927], [2.068, 8.284, -5.952], [-2.048, 4.149, -5.954], [-2.073, 8.314, -5.935], [-2.077, 10.385, -4.323], [-6.231, 6.231, -4.323], [2.077, 6.231, -4.323], [-2.077, 2.077, -4.323], [-2.077, 6.231, -4.323], [-4.154, 2.077, -2.726], [-4.154, 6.231, -2.726], [-4.154, 10.385, -2.726], [0.0, 2.077, -2.726], [0.0, 6.231, -2.726], [-4.154, 4.154, -1.363], [-4.154, 8.308, -1.363], [0.0, 0.0, -1.363], [0.0, 4.154, -1.363], [0.0, 8.308, -1.363], [-6.231, 4.154, 0.0], [2.077, 4.154, 0.0], [2.077, 8.308, 0.0], [-2.077, 4.154, 0.0], [-2.077, 8.308, 0.0], [-2.077, 10.385, 1.597], [-6.231, 6.231, 1.597], [2.077, 6.231, 1.597], [-2.077, 2.077, 1.597], [-2.077, 6.231, 1.597], [-4.154, 2.077, 3.195], [-4.154, 6.231, 3.195], [-4.154, 10.385, 3.195], [0.0, 2.077, 3.195], [0.0, 6.231, 3.195], [-4.154, 4.154, 4.557], [-4.154, 8.308, 4.557], [0.0, 0.0, 4.557], [0.0, 4.154, 4.557], [0.0, 8.308, 4.557], [-6.19, 4.196, 5.889], [2.076, 4.093, 5.891], [2.042, 8.318, 5.956], [-2.093, 4.32, 5.953], [-2.069, 8.29, 5.936], [-5.734, 6.212, 7.568], [-2.008, 10.43, 7.465], [-2.0, 2.213, 7.468], [1.967, 6.138, 7.528], [-2.336, 6.354, 7.768], [0.148, 1.393, 8.786], [-4.132, 10.014, 8.986], [-0.075, 5.087, 9.116], [-4.097, 2.271, 9.16], [0.423, 8.106, 9.422], [-4.172, 7.533, 9.974], [3.133, 7.915, 10.124], [-1.332, 6.647, 10.217], [0.993, 2.786, 10.584], [-1.695, 8.892, 11.382], [-4.177, 10.154, 11.39], [-0.369, 4.533, 11.391], [-1.941, 2.188, 11.579], [-4.457, 2.848, 11.41], [-3.08, 5.147, 11.561], [-6.825, 4.097, 11.725], [1.153, 6.686, 11.741], [-5.385, 6.145, 11.746], [-5.974, 8.446, 11.957], [3.098, 8.197, 12.59], [-1.221, 6.497, 12.851], [-3.693, 7.828, 12.816], [0.404, 2.25, 12.859], [0.403, 9.122, 13.03], [-2.303, 10.455, 13.262], [-1.802, 4.017, 13.478], [-4.728, 10.072, 13.988], [0.569, 4.632, 13.882], [-4.317, 3.266, 14.036], [-3.204, 5.817, 14.3], [-7.339, 4.343, 14.364], [-5.666, 6.64, 14.25], [1.069, 7.187, 14.325], [-1.525, 1.542, 14.506], [-1.656, 8.327, 14.577], [-1.032, 5.948, 15.343], [3.002, 7.693, 15.816], [-5.162, 4.757, 15.915], [2.01, 4.92, 15.924], [-2.24, 10.714, 15.726], [-2.358, 3.735, 15.837], [0.506, 2.563, 15.65], [-3.962, 7.998, 15.602], [0.459, 9.253, 15.676], [0.822, 7.066, 16.94], [-7.426, 4.571, 17.016], [-3.14, 5.97, 16.985], [-1.7, 1.598, 17.165], [-5.769, 6.993, 17.118], [-1.716, 8.628, 17.204], [-0.233, 4.38, 17.235], [-4.251, 9.899, 17.249], [-4.284, 2.731, 17.3], [0.405, 8.888, 18.585], [0.248, 2.358, 18.596], [-3.675, 7.867, 18.652], [2.957, 7.779, 18.483], [-5.231, 4.773, 18.561], [-1.161, 6.593, 18.621], [1.985, 4.939, 18.534], [-2.327, 10.812, 18.592], [-2.26, 3.726, 18.568], [-1.861, 1.609, 19.918], [-5.809, 6.962, 19.76], [-1.708, 8.829, 20.042], [-0.25, 4.495, 19.914], [-4.411, 9.946, 20.021], [-4.342, 2.833, 19.965], [1.13, 6.792, 20.089], [-7.471, 4.341, 20.032], [-3.194, 5.575, 20.002]]}}], "notes_on_the_results": {"notes": ["at electron barriers under 0.17 eV the Fermi level is inside r²SCAN's own conduction band, whose electrons may hold the barrier up", "in 1 of its 2 cells the two crystals have mixed, so the interface isn't abrupt: the barrier there is that of the mixed layer found, and not of the contact's own crystal and face, and the interface energy includes the heat of that reaction, as far as this thin cell and short search let it go", "along (001) this ordered alloy is a stack of pure planes, and the search tried only three of each face's four endings, so which parent compound's layer meets the contact, and a surplus of up to a plane, may come from that limit or from only a slight preference", "the calculated gap is 0.2 to 0.4 eV narrower than the measured one"]}, "run_times": ["structure search with the learned potential PET-MAD, 2 runs (159 to 198 atoms): 691 to 983 s each on 16 vCPUs (AMD EPYC).", "r²SCAN relaxation in our DFT code (198 atoms): 258 s on 60 vCPUs (Intel Xeon).", "r²SCAN single point in our DFT code (198 atoms): 678 s on 60 vCPUs (AMD EPYC).", "r²SCAN relaxation in our DFT code (159 atoms): 325 s on 16 vCPUs (AMD EPYC).", "r²SCAN single point in our DFT code (159 atoms): 234 s on 60 vCPUs (Intel Xeon)."]}